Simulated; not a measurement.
{"formula": "ZrFe3Zn9", "space_group": "C2/m", "property": "electric field gradients and quadrupole couplings", "method": {"name": "r²SCAN", "program": "dft", "known_error": "In our tests on 74 crystals, none a known magnet or with a U, 83 quadrupole couplings lay typically 10% from the measured ones, but small ones can be far off, and in four salts with nearly degenerate d orbitals Fe's Mössbauer splittings were mostly 1.6 to 3 times too large."}, "notes": ["The gradients are for atoms at rest. Vzz is the tensor's principal value of largest size. A coupling is the size of eQVzz/h, for the isotope's tabulated quadrupole moment Q (Stone, IAEA, INDC(NDS)-0833, 2021). A site's number counts its element's sites in the structure's order.", "The gradients are those of the magnetic state, whose order, uneven filling of the orbitals or slight distortion can give a site a gradient or an asymmetry that the structure's symmetry forbids. Where it makes a site's atoms differ, the largest is given. An NQR line leaves out the hyperfine field of that order, which would split it.", "The remaining notes are on the crystal's structure and ground state.", "r²SCAN puts the magnetic metals Cr, Fe and Co too low in energy beside many of their compounds, so one that has been made can seem unstable, most of all where that element is among its competing phases.", "r²SCAN can give a metal moments that are too large, or that the real one lacks, and can choose the wrong order."], "caution": "Some of these results are doubtful; see the notes after them.", "structure": {"cell": {"a": 5.024, "b": 12.151, "c": 6.521, "beta": 111.74}, "sites": [["Zr", "2a", 0, 0, 0], ["Fe", "2c", 0, 0, 0.5], ["Fe", "4e", 0.25, 0.25, 0], ["Zn", "2d", 0, 0.5, 0.5], ["Zn", "8j", 0.1095, 0.3905, 0.217], ["Zn", "8j", 0.1577, 0.1722, 0.3398]], "relaxed_in": "r²SCAN", "starting_structure": "a calculated one from the Alexandria database"}, "values": {"sites": {"Zr": {"Vzz_1e21_V_per_m2": 7.13, "asymmetry": 0.34, "isotope": "91Zr", "quadrupole_coupling_size_MHz": 30.4, "highest_NQR_line_MHz": 8.91}, "Fe1": {"Vzz_1e21_V_per_m2": -3.55, "asymmetry": 0.86}, "Fe2": {"Vzz_1e21_V_per_m2": -7.87, "asymmetry": 0.55}, "Zn1": {"Vzz_1e21_V_per_m2": -5.78, "asymmetry": 0.46, "Vzz_axis": "towards a neighbouring Fe", "isotope": "67Zn", "quadrupole_coupling_size_MHz": 17.0, "highest_NQR_line_MHz": 4.92}, "Zn2": {"Vzz_1e21_V_per_m2": -5.56, "asymmetry": 0.71, "Vzz_axis": "at 45° to its shortest bond (to Fe)", "isotope": "67Zn", "quadrupole_coupling_size_MHz": 16.4, "highest_NQR_line_MHz": 4.56}, "Zn3": {"Vzz_1e21_V_per_m2": -4.87, "asymmetry": 0.19, "Vzz_axis": "at 43° to its shortest bond (to Fe)", "isotope": "67Zn", "quadrupole_coupling_size_MHz": 14.4, "highest_NQR_line_MHz": 4.28}}}, "ground_state": {"method": "r²SCAN", "program": "dft", "energy_above_hull_meV_per_atom": 76, "magnetic_order": "ferrimagnetic"}, "notes_on_the_results": {"notes": ["At Zr, Fe1 and Fe2, a coarser mesh of k-points may change the gradient by up to a quarter, or by 0.04 × 10²¹ V/m² where it is small.", "Where the asymmetry is near 1, Vzz's sign and axis say little."]}, "run_times": {"this_property": ["r²SCAN single point with electric field gradients, 2 runs (13 atoms, spin-polarised): 91 s (1,120 k-points) and 1.7 min (480 k-points) on 16 vCPUs."]}}